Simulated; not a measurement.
{"pair": "Cr–Y", "atomic_numbers": [24, 39], "series": ["Short-range repulsion between Cr and another atom", "Short-range repulsion between Y and another atom"], "about": "The energy of two neutral atoms as they're pushed together, over that of the separate atoms in the same method. It sets how an ion scatters and slows in plasma etching, sputtering and implantation. Each value is that of the lowest electronic state found with the nuclei at rest. A real collision can be too fast to stay in that state, and can eject electrons, and in a solid the neighbours change the last few eV.", "method": "All-electron calculations in PySCF, spin-unrestricted, with scalar relativity (spin-free X2C), Gaussian nuclei, density fitting and no spin–orbit coupling. The basis is Dyall's uncontracted all-electron triple-zeta one, to which we added even-tempered diffuse functions, and d and f functions in its gaps. It has no counterpoise correction. Of the functionals, r²SCAN is the main one, and only ωB97M-V has a term for dispersion.", "search": "At each distance r²SCAN searched the spins and the numbers of filled σ, π, δ and φ orbitals, in the like double-zeta basis, with real orbitals and the symmetry C2v. It moved one electron at a time, tried the neighbouring distances' configurations and orbitals, and tried opposite spins on the two atoms. The other methods ranked up to twelve of its configurations within 2 eV of its lowest, in that basis. Its own lowest few and each of theirs were then run in the triple-zeta basis, where each method gives its lowest. They all start from r²SCAN's orbitals, so they can miss a state that it puts higher or lacks, as where Hartree–Fock would part the two spins further, or slide into another of the same symmetry. No solution's stability was tested, so one may be a saddle point, and too high. For each free atom, up to eight within 2 eV were run in every method. A d-block atom was also run from every high-spin filling of its s and d orbitals, and of their hybrids. Under about 100 eV, Hartree–Fock then made a like search of its own for the pair, and gives the lower of its two results. MP2 and CCSD(T) weren't run on that search's states.", "correlated_methods": "CCSD(T) is unrestricted MP2 in the triple-zeta basis, plus the difference between CCSD(T) and MP2 in the double-zeta one, without its highest empty orbitals. For the pair it's the lowest over the configurations that are lowest in r²SCAN, ωB97M-V or MP2. A run with an amplitude over 0.6 has broken down, and isn't counted, for the pair or for an atom. CCSD(T) also needs the same Hartree–Fock determinant in both bases. So under 100 eV it isn't given where a jump in the difference between their MP2 correlation energies suggests otherwise, as at about 0.2% of points. MP2 and CCSD(T) correlate the outer 35 of the 63 electrons, and are given only at distances where a gap still lies between those and the rest. In MP2 tests of four heavy pairs that freeze shallow shells, that raised the repulsion by up to 4% at 20 to 110 eV, and by up to 16% at a few eV.", "formulas": "ZBL, Kr–C and Molière aren't calculations of this pair. They're the general screened Coulomb formulas that simulators of sputtering and implantation use, with the last two on Firsov's screening length, as in SDTrimSP's manual (Mutzke et al., report IPP 2019-02).", "numerical_checks": "A sample of 89 pairs was searched again, about twice as widely. Atoms with open d shells are the hardest to search, and there is one such atom in 39 of those pairs, and two in 14. Of the sample's 1845 distances, the second search was over 0.05 eV lower at 5 (at worst by 0.08 eV, for Mg–La at 2.2 Å, or 4% of its energy of 2.11 eV), and the first at 4 (at worst by 0.12 eV, for Br–Zr at 2 Å, or 7.1% of its energy of -1.67 eV). At 24 test geometries of 12 pairs, a much finer grid, exact integrals on the same density, and dropping fewer nearly dependent functions each moved r²SCAN's repulsion by at most 0.004 eV, and at most 0.7%.", "lab_check": "This sort of pair hasn't been checked against measurements, which we have only for pairs of noble gases. Pairs of noble gases missed our check against 26 curves of 14 pairs, which were fitted to the scattering of fast beams between 1954 and 1974, and mostly come from one review (Leonas, Sov. Phys. Usp. 15, 266 (1973)). At the middles of those curves, from 0.4 to 78 eV, r²SCAN's closest approach is off by a mean 5.4% (the mark was 5%, the signed mean is +3.7% and the worst 13%), CCSD(T)'s by 5.4% and the ZBL formula's by 9.7%. In its changes between pairs, of a mean 0.61 Å, r²SCAN is off by 21% (the mark was a third), with the right sign in 219 of the 222 over 0.1 Å.", "doubts": ["Some of these results are doubtful; see the notes after them."], "free_atoms_in_r²SCAN": {"Cr": {"spin": 6, "highest_filled_level_eV": -3.82}, "Y": {"spin": 1, "highest_filled_level_eV": -3.2}}, "energies_eV": [{"distance_Å": 0.25, "r²SCAN": 9693.1, "LDA": 9670.6, "PBE0": 9687.7, "ωB97M-V": 9692.7, "Hartree–Fock": 9702.9, "ZBL": 9827.1, "Kr–C": 9709.2, "Molière": 9704.7}, {"distance_Å": 0.3, "r²SCAN": 6430.6, "LDA": 6411.2, "PBE0": 6426.4, "ωB97M-V": 6430.7, "Hartree–Fock": 6440.1, "ZBL": 6375.5, "Kr–C": 6345.9, "Molière": 6564.7}, {"distance_Å": 0.35, "r²SCAN": 4317.7, "LDA": 4303.4, "PBE0": 4314.7, "ωB97M-V": 4318.2, "Hartree–Fock": 4324.4, "MP2": 4320.7, "CCSD(T)": 4321.6, "ZBL": 4317.0, "Kr–C": 4318.9, "Molière": 4647.5}, {"distance_Å": 0.4, "r²SCAN": 2972.1, "LDA": 2960.7, "PBE0": 2970.1, "ωB97M-V": 2972.8, "Hartree–Fock": 2977.5, "MP2": 2973.7, "CCSD(T)": 2974.5, "ZBL": 3022.6, "Kr–C": 3031.6, "Molière": 3397.6}, {"distance_Å": 0.45, "r²SCAN": 2128.5, "LDA": 2119.0, "PBE0": 2127.3, "ωB97M-V": 2129.5, "Hartree–Fock": 2134.6, "MP2": 2129.7, "CCSD(T)": 2130.8, "ZBL": 2174.1, "Kr–C": 2181.3, "Molière": 2542.0}, {"distance_Å": 0.5, "r²SCAN": 1565.0, "LDA": 1555.6, "PBE0": 1564.2, "ωB97M-V": 1565.5, "Hartree–Fock": 1573.6, "MP2": 1564.1, "CCSD(T)": 1566.5, "ZBL": 1598.5, "Kr–C": 1602.0, "Molière": 1934.7}, {"distance_Å": 0.6, "r²SCAN": 886.5, "LDA": 879.1, "PBE0": 885.7, "ωB97M-V": 886.9, "Hartree–Fock": 893.5, "MP2": 885.8, "CCSD(T)": 887.6, "ZBL": 910.1, "Kr–C": 908.1, "Molière": 1162.1}, {"distance_Å": 0.7, "r²SCAN": 522.9, "LDA": 517.3, "PBE0": 522.6, "ωB97M-V": 523.3, "Hartree–Fock": 529.4, "MP2": 522.2, "CCSD(T)": 523.9, "ZBL": 546.0, "Kr–C": 542.1, "Molière": 721.5}, {"distance_Å": 0.8, "r²SCAN": 304.9, "LDA": 299.9, "PBE0": 304.9, "ωB97M-V": 305.7, "Hartree–Fock": 313.2, "MP2": 303.1, "CCSD(T)": 305.8, "ZBL": 340.4, "Kr–C": 336.4, "Molière": 458.1}, {"distance_Å": 0.9, "r²SCAN": 180.2, "LDA": 176.0, "PBE0": 180.4, "ωB97M-V": 180.9, "Hartree–Fock": 188.3, "MP2": 178.3, "CCSD(T)": 181.0, "ZBL": 218.8, "Kr–C": 215.0, "Molière": 295.7}, {"distance_Å": 1.0, "r²SCAN": 110.5, "LDA": 106.6, "PBE0": 110.7, "ωB97M-V": 111.1, "Hartree–Fock": 118.7, "MP2": 108.0, "CCSD(T)": 111.2, "ZBL": 144.1, "Kr–C": 140.6, "Molière": 193.3}, {"distance_Å": 1.1, "r²SCAN": 67.7, "LDA": 64.24, "PBE0": 67.89, "ωB97M-V": 68.17, "Hartree–Fock": 76.05, "MP2": 65.0, "CCSD(T)": 68.4, "ZBL": 96.87, "Kr–C": 93.49, "Molière": 127.7}, {"distance_Å": 1.2, "r²SCAN": 41.64, "LDA": 38.37, "PBE0": 41.92, "ωB97M-V": 42.17, "Hartree–Fock": 50.36, "MP2": 38.36, "CCSD(T)": 42.29, "ZBL": 66.35, "Kr–C": 63.02, "Molière": 85.03}, {"distance_Å": 1.3, "r²SCAN": 25.38, "LDA": 22.26, "PBE0": 25.75, "ωB97M-V": 25.98, "Hartree–Fock": 33.67, "MP2": 21.83, "CCSD(T)": 26.02, "ZBL": 46.21, "Kr–C": 42.93, "Molière": 57.02}, {"distance_Å": 1.4, "r²SCAN": 15.2, "LDA": 12.22, "PBE0": 15.65, "ωB97M-V": 15.88, "Hartree–Fock": 22.97, "MP2": 11.44, "ZBL": 32.68, "Kr–C": 29.49, "Molière": 38.47}, {"distance_Å": 1.5, "r²SCAN": 8.967, "LDA": 6.118, "PBE0": 9.266, "ωB97M-V": 9.572, "Hartree–Fock": 16.06, "MP2": 5.4, "CCSD(T)": 9.375, "ZBL": 23.43, "Kr–C": 20.39, "Molière": 26.09}, {"distance_Å": 1.6, "r²SCAN": 4.873, "LDA": 2.302, "PBE0": 5.238, "ωB97M-V": 5.534, "Hartree–Fock": 11.47, "MP2": 2.244, "CCSD(T)": 5.396, "ZBL": 17.02, "Kr–C": 14.18, "Molière": 17.77}, {"distance_Å": 1.8, "r²SCAN": 1.083, "LDA": -1.136, "PBE0": 1.561, "ωB97M-V": 1.849, "Hartree–Fock": 6.233, "MP2": 0.298, "CCSD(T)": 1.535, "ZBL": 9.297, "Kr–C": 6.954, "Molière": 8.337}, {"distance_Å": 2.0, "r²SCAN": -0.112, "LDA": -1.894, "PBE0": 0.374, "ωB97M-V": 0.676, "Hartree–Fock": 3.755, "MP2": 1.451, "CCSD(T)": 0.335, "ZBL": 5.281, "Kr–C": 3.457, "Molière": 3.96}, {"distance_Å": 2.2, "r²SCAN": -0.496, "LDA": -1.865, "PBE0": -0.062, "ωB97M-V": 0.272, "Hartree–Fock": 2.309, "MP2": 0.753, "CCSD(T)": 0.028, "ZBL": 3.096, "Kr–C": 1.737, "Molière": 1.9}], "closest_approach": {"about": "The turning point of a head-on collision with that energy in the centre-of-mass frame, by interpolating each method's energies.", "values": [{"energy_eV": 1, "distance_Å": {"r²SCAN": 1.809, "LDA": 1.651, "PBE0": 1.871, "ωB97M-V": 1.92, "MP2": 2.158, "CCSD(T)": 1.861, "ZBL": 2.655, "Kr–C": 2.362, "Molière": 2.377}, "formulas'_errors_in_%_of_r²SCAN's_distance": {"ZBL": 46.8, "Kr–C": 30.6, "Molière": 31.4}, "of_the_methods_but_Hartree–Fock": {"spread_in_%_of_r²SCAN's_distance": 28.0, "against_ZBL": "all stop the atoms closer together"}}, {"energy_eV": 3, "distance_Å": {"r²SCAN": 1.672, "LDA": 1.577, "PBE0": 1.694, "ωB97M-V": 1.71, "Hartree–Fock": 2.091, "MP2": 1.568, "CCSD(T)": 1.697, "ZBL": 2.212, "Kr–C": 2.041, "Molière": 2.075}, "formulas'_errors_in_%_of_r²SCAN's_distance": {"ZBL": 32.3, "Kr–C": 22.1, "Molière": 24.1}, "of_the_methods_but_Hartree–Fock": {"spread_in_%_of_r²SCAN's_distance": 8.5, "against_ZBL": "all stop the atoms closer together"}}, {"energy_eV": 10, "distance_Å": {"r²SCAN": 1.48, "LDA": 1.431, "PBE0": 1.486, "ωB97M-V": 1.492, "Hartree–Fock": 1.643, "MP2": 1.419, "CCSD(T)": 1.488, "ZBL": 1.775, "Kr–C": 1.697, "Molière": 1.752}, "formulas'_errors_in_%_of_r²SCAN's_distance": {"ZBL": 19.9, "Kr–C": 14.7, "Molière": 18.3}, "of_the_methods_but_Hartree–Fock": {"spread_in_%_of_r²SCAN's_distance": 4.9, "against_ZBL": "all stop the atoms closer together"}}, {"energy_eV": 30, "distance_Å": {"r²SCAN": 1.267, "LDA": 1.246, "PBE0": 1.269, "ωB97M-V": 1.27, "Hartree–Fock": 1.33, "MP2": 1.245, "CCSD(T)": 1.271, "ZBL": 1.425, "Kr–C": 1.395, "Molière": 1.464}, "formulas'_errors_in_%_of_r²SCAN's_distance": {"ZBL": 12.5, "Kr–C": 10.2, "Molière": 15.6}, "of_the_methods_but_Hartree–Fock": {"spread_in_%_of_r²SCAN's_distance": 2.1, "against_ZBL": "all stop the atoms closer together"}}, {"energy_eV": 100, "distance_Å": {"r²SCAN": 1.02, "LDA": 1.013, "PBE0": 1.021, "ωB97M-V": 1.022, "Hartree–Fock": 1.038, "MP2": 1.015, "CCSD(T)": 1.022, "ZBL": 1.092, "Kr–C": 1.083, "Molière": 1.16}, "formulas'_errors_in_%_of_r²SCAN's_distance": {"ZBL": 7.0, "Kr–C": 6.2, "Molière": 13.7}, "of_the_methods_but_Hartree–Fock": {"spread_in_%_of_r²SCAN's_distance": 0.9, "against_ZBL": "all stop the atoms closer together"}}, {"energy_eV": 300, "distance_Å": {"r²SCAN": 0.803, "LDA": 0.8, "PBE0": 0.803, "ωB97M-V": 0.804, "Hartree–Fock": 0.808, "MP2": 0.802, "CCSD(T)": 0.804, "ZBL": 0.828, "Kr–C": 0.825, "Molière": 0.897}, "formulas'_errors_in_%_of_r²SCAN's_distance": {"ZBL": 3.1, "Kr–C": 2.7, "Molière": 11.7}, "of_the_methods_but_Hartree–Fock": {"spread_in_%_of_r²SCAN's_distance": 0.5, "against_ZBL": "all stop the atoms closer together"}}, {"energy_eV": 1000, "distance_Å": {"r²SCAN": 0.578, "LDA": 0.577, "PBE0": 0.578, "ωB97M-V": 0.578, "Hartree–Fock": 0.579, "MP2": 0.578, "CCSD(T)": 0.578, "ZBL": 0.583, "Kr–C": 0.582, "Molière": 0.631}, "formulas'_errors_in_%_of_r²SCAN's_distance": {"ZBL": 0.8, "Kr–C": 0.7, "Molière": 9.1}, "of_the_methods_but_Hartree–Fock": {"spread_in_%_of_r²SCAN's_distance": 0.3, "against_ZBL": "all stop the atoms closer together"}}, {"energy_eV": 3000, "distance_Å": {"r²SCAN": 0.3987, "LDA": 0.3981, "PBE0": 0.3986, "ωB97M-V": 0.3987, "Hartree–Fock": 0.3989, "MP2": 0.3987, "CCSD(T)": 0.3988, "ZBL": 0.4011, "Kr–C": 0.4015, "Molière": 0.421}, "formulas'_errors_in_%_of_r²SCAN's_distance": {"ZBL": 0.6, "Kr–C": 0.7, "Molière": 5.6}, "of_the_methods_but_Hartree–Fock": {"spread_in_%_of_r²SCAN's_distance": 0.2, "against_ZBL": "all stop the atoms closer together"}}]}, "momentum_transfer_cross_section": {"about": "The classical scattering integral of 1 − cos θ over the impact area, at that energy in the centre-of-mass frame, by our own quadrature. A calculated curve counts only where it's positive, so the pair's attraction is left out. The nuclear stopping is the energy that the moving atom loses to one at rest, integrated over the impact area, and so is that area times half its loss in a head-on collision. It's for the elements' mean masses, and leaves out electronic stopping.", "values": [{"energy_eV": 100, "area_Å²": {"r²SCAN": 3.76, "LDA": 3.7, "PBE0": 3.76, "ωB97M-V": 3.76, "CCSD(T)": 3.77, "ZBL": 4.41, "Kr–C": 4.32, "Molière": 4.88}, "formulas'_errors_in_%_of_r²SCAN's_area": {"ZBL": 17.2, "Kr–C": 14.9, "Molière": 29.8}, "nuclear_stopping": {"Cr on Y": {"energy_in_the_laboratory_eV": 158, "eV_Å²": {"r²SCAN": 278.0, "ZBL": 325.0}}, "Y on Cr": {"energy_in_the_laboratory_eV": 271, "eV_Å²": {"r²SCAN": 475.0, "ZBL": 556.0}}}}, {"energy_eV": 300, "area_Å²": {"r²SCAN": 2.39, "LDA": 2.37, "PBE0": 2.39, "ωB97M-V": 2.39, "CCSD(T)": 2.39, "ZBL": 2.61, "Kr–C": 2.59, "Molière": 3.03}, "formulas'_errors_in_%_of_r²SCAN's_area": {"ZBL": 9.0, "Kr–C": 8.3, "Molière": 26.6}, "nuclear_stopping": {"Cr on Y": {"energy_in_the_laboratory_eV": 475, "eV_Å²": {"r²SCAN": 529.0, "ZBL": 577.0}}, "Y on Cr": {"energy_in_the_laboratory_eV": 813, "eV_Å²": {"r²SCAN": 905.0, "ZBL": 987.0}}}}, {"energy_eV": 1000, "area_Å²": {"r²SCAN": 1.32, "LDA": 1.31, "PBE0": 1.32, "ωB97M-V": 1.32, "CCSD(T)": 1.32, "ZBL": 1.35, "Kr–C": 1.34, "Molière": 1.59}, "formulas'_errors_in_%_of_r²SCAN's_area": {"ZBL": 2.0, "Kr–C": 1.8, "Molière": 20.7}, "nuclear_stopping": {"Cr on Y": {"energy_in_the_laboratory_eV": 1585, "eV_Å²": {"r²SCAN": 974.0, "ZBL": 993.0}}, "Y on Cr": {"energy_in_the_laboratory_eV": 2710, "eV_Å²": {"r²SCAN": 1660.0, "ZBL": 1700.0}}}}, {"energy_eV": 3000, "area_Å²": {"r²SCAN": 0.662, "LDA": 0.66, "PBE0": 0.662, "ωB97M-V": 0.662, "CCSD(T)": 0.662, "ZBL": 0.669, "Kr–C": 0.67, "Molière": 0.765}, "formulas'_errors_in_%_of_r²SCAN's_area": {"ZBL": 1.0, "Kr–C": 1.2, "Molière": 15.6}, "nuclear_stopping": {"Cr on Y": {"energy_in_the_laboratory_eV": 4755, "eV_Å²": {"r²SCAN": 1470.0, "ZBL": 1480.0}}, "Y on Cr": {"energy_in_the_laboratory_eV": 8130, "eV_Å²": {"r²SCAN": 2510.0, "ZBL": 2530.0}}}}]}, "electronic_states": {"about": "In r²SCAN. The screening is the energy as a share of the bare nuclei's repulsion. The spin is the excess of electrons with one spin over those with the other, or 2S. Where S² is well over S(S + 1), the determinant mixes several spin states, and its spin needn't be the true ground state's. Other methods' spins are given where their lowest configuration's differs. A dipole is positive if the second atom's end is. The next configuration's energy is over the lowest's, and is given only where one that was run lies within 1 eV. It has to differ in its numbers of σ, π, δ or φ electrons, or of doubly filled orbitals.", "values": [{"distance_Å": 0.25, "screening": 0.18, "electrons": "26 σ, 25 π, 12 δ", "spin": 1, "S²": 0.76, "highest_filled_level_eV": -3.99, "dipole_D": 2.73, "next_configuration_eV": 0.92, "starts_tried": 9}, {"distance_Å": 0.3, "screening": 0.143, "electrons": "25 σ, 26 π, 12 δ", "spin": 3, "S²": 3.76, "highest_filled_level_eV": -5.04, "dipole_D": 2.62, "spin_in_other_methods": {"LDA": 1, "PBE0": 1, "ωB97M-V": 1}, "next_configuration_eV": 0.18, "starts_tried": 16}, {"distance_Å": 0.35, "screening": 0.112, "electrons": "27 σ, 26 π, 10 δ", "spin": 5, "S²": 8.75, "highest_filled_level_eV": -4.99, "dipole_D": 2.61, "next_configuration_eV": 0.7, "starts_tried": 21}, {"distance_Å": 0.4, "screening": 0.0882, "electrons": "27 σ, 26 π, 10 δ", "spin": 5, "S²": 8.75, "highest_filled_level_eV": -5.31, "dipole_D": 2.05, "starts_tried": 22}, {"distance_Å": 0.45, "screening": 0.0711, "electrons": "27 σ, 26 π, 10 δ", "spin": 5, "S²": 8.75, "highest_filled_level_eV": -4.37, "dipole_D": 0.89, "next_configuration_eV": 0.4, "starts_tried": 21}, {"distance_Å": 0.5, "screening": 0.0581, "electrons": "27 σ, 28 π, 8 δ", "spin": 1, "S²": 0.76, "highest_filled_level_eV": -3.99, "dipole_D": -1.17, "starts_tried": 9}, {"distance_Å": 0.6, "screening": 0.0395, "electrons": "27 σ, 28 π, 8 δ", "spin": 1, "S²": 0.75, "highest_filled_level_eV": -2.86, "dipole_D": -3.39, "starts_tried": 10}, {"distance_Å": 0.7, "screening": 0.0272, "electrons": "27 σ, 28 π, 8 δ", "spin": 1, "S²": 0.75, "highest_filled_level_eV": -2.69, "dipole_D": -3.71, "starts_tried": 6}, {"distance_Å": 0.8, "screening": 0.0181, "electrons": "27 σ, 28 π, 8 δ", "spin": 1, "S²": 0.76, "highest_filled_level_eV": -2.91, "dipole_D": 0.35, "starts_tried": 8}, {"distance_Å": 0.9, "screening": 0.012, "electrons": "27 σ, 28 π, 8 δ", "spin": 1, "S²": 0.76, "highest_filled_level_eV": -4.74, "dipole_D": 0.4, "starts_tried": 7}, {"distance_Å": 1.0, "screening": 0.0082, "electrons": "28 σ, 27 π, 8 δ", "spin": 1, "S²": 0.75, "highest_filled_level_eV": -4.73, "dipole_D": 0.14, "next_configuration_eV": 0.13, "starts_tried": 12}, {"distance_Å": 1.1, "screening": 0.00553, "electrons": "28 σ, 28 π, 7 δ", "spin": 1, "S²": 0.75, "highest_filled_level_eV": -4.42, "dipole_D": 0.04, "next_configuration_eV": 0.66, "starts_tried": 13}, {"distance_Å": 1.2, "screening": 0.00371, "electrons": "28 σ, 28 π, 7 δ", "spin": 1, "S²": 0.75, "highest_filled_level_eV": -3.45, "dipole_D": 0.06, "starts_tried": 14}, {"distance_Å": 1.3, "screening": 0.00245, "electrons": "28 σ, 28 π, 7 δ", "spin": 1, "S²": 0.75, "highest_filled_level_eV": -2.8, "dipole_D": 0.21, "spin_in_other_methods": {"Hartree–Fock": 3}, "starts_tried": 14}, {"distance_Å": 1.4, "screening": 0.00158, "electrons": "28 σ, 28 π, 7 δ", "spin": 1, "S²": 0.76, "highest_filled_level_eV": -2.37, "dipole_D": 0.47, "spin_in_other_methods": {"Hartree–Fock": 3}, "next_configuration_eV": 0.56, "starts_tried": 14}, {"distance_Å": 1.5, "screening": 0.000998, "electrons": "28 σ, 28 π, 7 δ", "spin": 1, "S²": 0.76, "highest_filled_level_eV": -2.11, "dipole_D": 0.85, "spin_in_other_methods": {"PBE0": 3, "ωB97M-V": 3, "Hartree–Fock": 3}, "next_configuration_eV": 0.04, "starts_tried": 19}, {"distance_Å": 1.6, "screening": 0.000579, "electrons": "29 σ, 28 π, 6 δ", "spin": 3, "S²": 3.79, "highest_filled_level_eV": -3.12, "dipole_D": 2.69, "spin_in_other_methods": {"MP2": 1}, "next_configuration_eV": 0.47, "starts_tried": 21}, {"distance_Å": 1.8, "screening": 0.000145, "electrons": "29 σ, 28 π, 6 δ", "spin": 3, "S²": 3.92, "highest_filled_level_eV": -3.66, "dipole_D": 2.8, "spin_in_other_methods": {"MP2": 1}, "starts_tried": 15}, {"distance_Å": 2.0, "screening": -1.67e-05, "electrons": "29 σ, 28 π, 6 δ", "spin": 3, "S²": 4.34, "highest_filled_level_eV": -3.47, "dipole_D": 2.26, "next_configuration_eV": 0.66, "starts_tried": 17}, {"distance_Å": 2.2, "screening": -8.09e-05, "electrons": "29 σ, 28 π, 6 δ", "spin": 3, "S²": 4.86, "highest_filled_level_eV": -3.12, "dipole_D": 1.93, "spin_in_other_methods": {"Hartree–Fock": 5, "MP2": 5}, "next_configuration_eV": 0.47, "starts_tried": 19}]}, "convergence_with_the_basis": [{"distance_Å": 0.4, "r²SCAN_eV": {"double_zeta": 3000.0, "triple_zeta": 2972.1, "quadruple_zeta": 2969.1}, "triple_over_quadruple_in_%": 0.1}, {"distance_Å": 0.8, "r²SCAN_eV": {"double_zeta": 307.8, "triple_zeta": 304.9, "quadruple_zeta": 304.1}, "triple_over_quadruple_in_%": 0.2}, {"distance_Å": 1.3, "r²SCAN_eV": {"double_zeta": 25.56, "triple_zeta": 25.38, "quadruple_zeta": 25.28}, "triple_over_quadruple_in_%": 0.4}, {"distance_Å": 1.6, "r²SCAN_eV": {"double_zeta": 4.79, "triple_zeta": 4.873, "quadruple_zeta": 4.842}, "triple_over_quadruple_in_%": 0.7}], "against_VASP": {"about": "How close VASP's PAW files can come. These are other runs than those above: r²SCAN without spin and with Fermi smearing of 0.3 eV, for the pair and its atoms, so that both codes treat spin and occupations alike. The values are free energies. VASP had its PBE-made files, a cubic box of 11 Å and the stated cutoff. Its error is against PySCF with all electrons, and includes those of its frozen cores, its overlapping spheres, its cutoff and its box, and that of PySCF's basis. The box's reached 3.5% in tests with Cs, at 3 eV. VASP's error is given as a percentage only where the all-electron repulsion is over 3 eV. A null is a run that didn't converge or finish, as VASP's may not where its spheres overlap far.", "values": [{"distance_Å": 0.9, "all_electrons_eV": 175.9, "VASP_eV": {"Cr and Y_sv at 400 eV": 133.2, "Cr_pv and Y_sv at 400 eV": 192.0, "Cr_sv_GW and Y_sv_GW at 900 eV": 189.9}, "error_in_%": {"Cr and Y_sv at 400 eV": -24.3, "Cr_pv and Y_sv at 400 eV": 9.1, "Cr_sv_GW and Y_sv_GW at 900 eV": 8.0}}, {"distance_Å": 1.0, "all_electrons_eV": 105.6, "VASP_eV": {"Cr and Y_sv at 400 eV": 79.15, "Cr_pv and Y_sv at 400 eV": 115.4, "Cr_sv_GW and Y_sv_GW at 900 eV": 111.8}, "error_in_%": {"Cr and Y_sv at 400 eV": -25.1, "Cr_pv and Y_sv at 400 eV": 9.2, "Cr_sv_GW and Y_sv_GW at 900 eV": 5.9}}, {"distance_Å": 1.1, "all_electrons_eV": 63.06, "VASP_eV": {"Cr and Y_sv at 400 eV": 45.91, "Cr_pv and Y_sv at 400 eV": 73.24, "Cr_sv_GW and Y_sv_GW at 900 eV": 65.02}, "error_in_%": {"Cr and Y_sv at 400 eV": -27.2, "Cr_pv and Y_sv at 400 eV": 16.2, "Cr_sv_GW and Y_sv_GW at 900 eV": 3.1}}, {"distance_Å": 1.2, "all_electrons_eV": 37.05, "VASP_eV": {"Cr and Y_sv at 400 eV": 27.05, "Cr_pv and Y_sv at 400 eV": 48.73, "Cr_sv_GW and Y_sv_GW at 900 eV": 37.37}, "error_in_%": {"Cr and Y_sv at 400 eV": -27.0, "Cr_pv and Y_sv at 400 eV": 31.5, "Cr_sv_GW and Y_sv_GW at 900 eV": 0.9}}, {"distance_Å": 1.3, "all_electrons_eV": 20.79, "VASP_eV": {"Cr and Y_sv at 400 eV": 16.22, "Cr_pv and Y_sv at 400 eV": 30.29, "Cr_sv_GW and Y_sv_GW at 900 eV": 20.67}, "error_in_%": {"Cr and Y_sv at 400 eV": -22.0, "Cr_pv and Y_sv at 400 eV": 45.7, "Cr_sv_GW and Y_sv_GW at 900 eV": -0.6}}, {"distance_Å": 1.4, "all_electrons_eV": 10.56, "VASP_eV": {"Cr and Y_sv at 400 eV": 8.948, "Cr_pv and Y_sv at 400 eV": 15.94, "Cr_sv_GW and Y_sv_GW at 900 eV": 10.38}, "error_in_%": {"Cr and Y_sv at 400 eV": -15.3, "Cr_pv and Y_sv at 400 eV": 50.9, "Cr_sv_GW and Y_sv_GW at 900 eV": -1.7}}, {"distance_Å": 1.5, "all_electrons_eV": 4.229, "VASP_eV": {"Cr and Y_sv at 400 eV": 3.856, "Cr_pv and Y_sv at 400 eV": 6.63, "Cr_sv_GW and Y_sv_GW at 900 eV": 4.098}, "error_in_%": {"Cr and Y_sv at 400 eV": -8.8, "Cr_pv and Y_sv at 400 eV": 56.8, "Cr_sv_GW and Y_sv_GW at 900 eV": -3.1}}, {"distance_Å": 1.6, "all_electrons_eV": 0.458, "VASP_eV": {"Cr and Y_sv at 400 eV": 0.539, "Cr_pv and Y_sv at 400 eV": 1.404, "Cr_sv_GW and Y_sv_GW at 900 eV": 0.38}}, {"distance_Å": 1.8, "all_electrons_eV": -2.775, "VASP_eV": {"Cr and Y_sv at 400 eV": -2.58, "Cr_pv and Y_sv at 400 eV": -2.529, "Cr_sv_GW and Y_sv_GW at 900 eV": -2.8}}, {"distance_Å": 2.0, "all_electrons_eV": -3.504, "VASP_eV": {"Cr and Y_sv at 400 eV": -3.411, "Cr_pv and Y_sv at 400 eV": -3.344, "Cr_sv_GW and Y_sv_GW at 900 eV": -3.503}}, {"distance_Å": 2.2, "all_electrons_eV": -3.47, "VASP_eV": {"Cr and Y_sv at 400 eV": -3.441, "Cr_pv and Y_sv at 400 eV": -3.365, "Cr_sv_GW and Y_sv_GW at 900 eV": -3.453}}]}, "notes_on_the_results": {"doubts": ["CCSD(T) isn't given at 1.4 Å, where its two bases seem to have ended in unlike determinants.", "At 1.6 Å a coupled-cluster amplitude is over 0.25, so one determinant describes the pair poorly, and MP2 and CCSD(T) are less sure there.", "At 1.3, 1.5, 1.6 Å MP2 is over 1.5 eV and over 10% from CCSD(T), so its second order isn't enough there."]}, "run_times": ["a free atom's levels in PySCF, in r²SCAN and then Hartree–Fock, to choose its frozen core, 2 runs (1 atoms): 4 to 7 s each on 16 vCPUs (AMD EPYC).", "all-electron runs of a free atom in PySCF: a search of its configurations in r²SCAN, and then LDA, PBE0, ωB97M-V, Hartree–Fock, MP2 and CCSD(T), 2 runs (1 atoms): 36 to 235 s each on 16 vCPUs (AMD EPYC).", "all-electron runs of the pair at each distance in PySCF: a search of its configurations in r²SCAN, and then LDA, PBE0, ωB97M-V, Hartree–Fock, MP2 and CCSD(T) (2 atoms): 5,462 s on 32 vCPUs (AMD EPYC).", "a search of the pair's configurations, in all-electron Hartree–Fock in PySCF (2 atoms): 1,949 s on 16 vCPUs (AMD EPYC).", "all-electron runs of a free atom in PySCF, from each high-spin filling of its s and d orbitals: r²SCAN, LDA, PBE0, ωB97M-V, Hartree–Fock, MP2 and CCSD(T), 2 runs (1 atoms): 90 to 171 s each on 16 vCPUs (AMD EPYC).", "all-electron r²SCAN single points without spin in PySCF, of the pair and its atoms (2 atoms): 200 s on 16 vCPUs (AMD EPYC)."]}